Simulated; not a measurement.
{"formula": "Cs2Pt", "space_group": "P6_3/mmc", "property": "orbital make-up of the electronic states", "method": {"name": "r²SCAN, with Löwdin's projections of the states", "program": "our DFT code", "known_error": "In our tests on 61 crystals, our DFT code and VASP agreed within 0.05 eV on a centre and 1 point on a share nine times in ten, but another choice of orbitals often changes a share by 10 to 60% of itself, and typically moves a centre by 0.1 eV, or by 0.3 for an early metal's d and 0.7 for a metal's p."}, "notes": ["Our DFT code projects the states on free atoms' orbitals, made orthogonal by Löwdin's method, and our own script averages over energy, so counts and shares are approximate.", "A shell's centre is the mean energy of the middle 80% of its filled states, over all its element's atoms, and its marks are the means around their 10% and 90% points. Its count includes its share of the bonds, so a formally empty shell has one too.", "Energies are from the valence-band top, and states are counted down to −12 eV, or −17 for Cs 5p. A shell may have gaps between its marks, so its centre is a mean and needn't be a level. Weight in a distant band can pull a mark far out, and the centre too.", "The shares of the highest filled and the lowest empty state are means over any states that are degenerate with them. Those within 0.3 eV can differ, since a flatter band nearby can outweigh that state.", "The empty d shell of Cs isn't projected on, so the other atoms' shares take in part of that weight.", "These states are calculated without spin–orbit coupling, which would split Cs 5p and Pt 5d.", "The remaining notes are on the crystal's structure and ground state.", "A real form can lie above another if it is made at high pressure or temperature. DFT can also misrank two forms, as r²SCAN puts rutile above anatase, and hcp Co above bcc.", "In an intermetallic compound, boride, carbide or silicide of a transition metal, the gap in r²SCAN can be too wide as well as too narrow.", "With spin–orbit coupling a gap in r²SCAN is usually too narrow, so it needn't be nearer the real one than the gap without."], "caution": "Some of these results are doubtful; see the notes after them.", "structure": {"cell": {"a": 5.776, "c": 7.898}, "sites": [["Cs", "2a", 0, 0, 0], ["Cs", "2c", "1/3", "2/3", 0.25], ["Pt", "2d", "1/3", "2/3", 0.75]], "relaxed_in": "r²SCAN", "starting_structure": "a calculated one from the Materials Project"}, "values": {"filled_shells": {"Cs 5p": {"electrons_per_atom": 5.9, "centre_eV": -9.01, "lower_mark_eV": -9.8, "upper_mark_eV": -8.4}, "Pt 5d": {"electrons_per_atom": 9.7, "centre_eV": -0.22, "lower_mark_eV": -0.4, "upper_mark_eV": -0.1}}, "shares_within_0.3_eV_of_the_valence_band_top_percent": {"Pt 5d": 94, "the rest": 6}, "shares_within_0.3_eV_of_the_conduction_band_bottom_percent": {"Pt 5d": 2, "the rest": 98}, "shares_of_the_highest_filled_state_percent": {"Pt 5d": 97, "the rest": 3}, "shares_of_the_lowest_empty_state_percent": {"Pt 5d": 2, "the rest": 98}}, "ground_state": {"method": "r²SCAN", "program": "our DFT code", "energy_above_hull_meV_per_atom": 66, "magnetic_order": "none"}, "notes_on_the_results": {"notes": ["The highest energy at which Cs 5p holds most of the states is −8.20 eV, and the next band begins 6.35 eV above that.", "The rest of the states lies in shells that aren't named, such as most elements' outer s, or in no orbital, as between the atoms. At the conduction-band bottom it is so large that the named shells are a poor description. Most metals' empty p shells aren't projected on, so their neighbours' counts and shares take in part of that weight.", "The remaining notes are on the crystal's structure and ground state.", "Another structure of this formula, one from our own calculations in space group Pnma, lies 35 meV per atom below the crystal."]}, "run_times": {"this_property": ["Our DFT code, r²SCAN single point with density of states (6 atoms, 100 k-points, 847-point k-mesh for the density of states): 18 s on 4 vCPUs (AMD EPYC)."]}}